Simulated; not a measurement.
{"material": "amorphous Y₆₂Hf₁₆La₁₃Si₉ oxide", "family": "amorphous high-κ oxides", "design": {"base": "Y", "second": "Si", "second_percent": 9, "third": "La", "third_percent": 13, "fourth": "Hf", "fourth_percent": 16, "nitrogen": 0}, "nominal_atomic_percent": {"Hf": 6.1, "La": 4.95, "O": 61.9, "Si": 3.43, "Y": 23.62}, "method": "The learned potential PET-MAD-S 1.6 cooled 6 melts of about 98 atoms (starting temperature 3800 to 4200 K) at 83 to 270 K/ps, with its pressure corrected to DFT's, to 45% of their starting temperature, and then to 300 K in a few ps. r²SCAN+rVV10 then relaxed each glass's atoms and volume at 0 K. Springs kept the hot anions from pairing. So fast a quench leaves more disorder than a real glass has, and the composition may really crystallise or unmix. VASP then calculated the cells in r²SCAN+rVV10 at one k-point, without spin. A cell counts as relaxed if no force is over 0.15 eV/Å. A learned potential proposes how the ions follow a strain or a field, and directions in which it slides are pinned. That can leave one cell's modulus a fifth too high. The moduli are Voigt's averages, an upper bound. Neighbours are counted within 1.32 times the cation's usual distance to its three nearest anions, and their means are over the cations. The mean bond length averages each kind of bond's median. The formation energy is from the elements' crystals and molecules, whose runs had their own cutoff and k-meshes, with no correction. The electrons' responses are plain r²SCAN's. The spectrum is of independent electrons on a finer mesh, with the empty bands raised by HSE06's shift. Tauc's line is fitted where α is 30,000 to 200,000 per cm, and no gap is given where it ends well below the cells' lowest transitions. The index is at 633 nm, from ε∞ in a finite field, with that spectrum's dispersion.", "check_against_measurements": {"summary": "Against measurements on dense films and bulk glasses of oxides and oxynitrides, this method's mean error, and its root-mean-square error in a change, were: density 1% low and 5% (45 cases); Young's modulus 18% low and 21% (29 cases); index 1% high and 3% (34 cases); dielectric constant κ 3% low and 37% (76 cases); Tauc gap 13% low and 23% (31 cases, and 1 with no value). Over amorphous materials of all sorts, they were 1% high and 2% for 50 bond lengths, and 1% high and 13% for 53 coordination numbers. No formation energy or thermal conductivity was compared.", "properties": {"density": {"bar": "met", "least_change_taken_as_resolved": "12%"}, "Young's modulus": {"bar": "missed, with an error in a change of 21% (23% among films), against a bar of 11% and 64% for predicting no change", "least_change_taken_as_resolved": "26%"}, "refractive index": {"bar": "missed, with an error in a change of 4.1% among films, against a bar of 3.5% and 19% for predicting no change", "least_change_taken_as_resolved": "7%"}, "dielectric constant κ": {"bar": "missed, with an error in a change of 37% (45% among films), against a bar of 15% and 90% for predicting no change", "least_change_taken_as_resolved": "57%"}, "Tauc gap": {"bar": "missed, with an error in a change of 23%, against a bar of 9% and 39% for predicting no change", "least_change_taken_as_resolved": "26%"}, "mean bond length": {"bar": "missed, with an error in a change of 2.7% among films, against a bar of 2% and 22% for predicting no change", "least_change_taken_as_resolved": "4%"}, "mean coordination number": {"bar": "missed, with an error in a change of 13% (15% among films), against a bar of 10% and 69% for predicting no change", "least_change_taken_as_resolved": "17%"}}}, "density_g_per_cm3": {"mean": 5.789, "standard_error": 0.039, "cells": 6}, "youngs_modulus_gpa": {"mean": 103.975, "standard_error": 5.557, "cells": 6}, "refractive_index": {"mean": 1.967, "standard_error": 0.008, "cells": 4}, "static_dielectric_constant": {"mean": 17.815, "standard_error": 0.51, "cells": 4}, "tauc_gap_ev": {"mean": 5.533, "standard_error": 0.054, "cells": 4}, "mean_coordination": {"mean": 6.152, "standard_error": 0.037, "cells": 6}, "mean_bond_length_angstrom": {"mean": 2.254, "standard_error": 0.005, "cells": 6}, "formation_energy_ev_per_atom": {"mean": -3.74, "standard_error": 0.006, "cells": 6}, "reuss_lower_bound_on_youngs_modulus_gpa": 89.868, "neighbours": {"Hf": {"O": {"number": 5.861, "median_distance_angstrom": 2.074}}, "La": {"O": {"number": 6.966, "median_distance_angstrom": 2.491}}, "O": {"Hf": {"number": 0.58, "median_distance_angstrom": 2.074}, "La": {"number": 0.555, "median_distance_angstrom": 2.491}, "Si": {"number": 0.22, "median_distance_angstrom": 1.634}, "Y": {"number": 2.431, "median_distance_angstrom": 2.298}}, "Si": {"O": {"number": 4.0, "median_distance_angstrom": 1.634}}, "Y": {"O": {"number": 6.367, "median_distance_angstrom": 2.298}}}, "spectrum": {"note": "Near and below the gap it includes the defect states that so fast a quench leaves.", "photon_energy_ev": [4.5, 5.0, 5.5, 6.0, 6.5, 7.0, 7.5, 8.0, 8.5], "epsilon_2": [0.0, 0.001, 0.042, 0.277, 1.02, 2.23, 3.294, 4.079, 4.535]}, "notes_on_the_results": {"remarks": ["3 of the 6 melts showed Bragg peaks at first, and ended amorphous only when cooled again, faster.", "HSE06's highest filled and lowest empty levels at Γ, which may be a defect's, lie 5.09, 5.05, 5.22, 5.46 eV apart in the cells. It puts the six levels on each side of the gap 1.13 eV further apart, on average, than r²SCAN does.", "Tauc's line is fitted to the cells' mean r²SCAN spectrum of independent electrons, raised by that much, where α is 30,000 to 200,000 cm⁻¹. α first reaches 10,000 cm⁻¹ at 5.70 eV and 100,000 cm⁻¹ at 6.40 eV.", "The cells' own indices are 1.970, 1.950, 1.986, 1.962, and those cells' mean density is 5.768 g/cm³."]}, "run_times": ["melt and quench on the learned potential PET-MAD-S 1.6 (with VASP's single points, to correct its pressure), 6 runs (97 to 100 atoms): 6,714 to 12,778 s each on 4 vCPUs (AMD EPYC).", "r²SCAN+rVV10 relaxation in VASP, 6 runs (97 to 100 atoms): 450 to 1,181 s each on 16 vCPUs (AMD EPYC, Intel Xeon).", "r²SCAN response to a field in VASP, 4 runs (97 to 100 atoms): 2,991 to 5,100 s each on 16 vCPUs (AMD EPYC).", "r²SCAN+rVV10 force constants in VASP, 4 runs (97 to 100 atoms): 725 to 1,045 s each on 16 vCPUs (AMD EPYC, Intel Xeon).", "r²SCAN+rVV10 elastic constants in VASP, 6 runs (97 to 100 atoms): 1,091 to 1,874 s each on 16 vCPUs (AMD EPYC).", "HSE06 levels in VASP, 4 runs (97 to 100 atoms): 292 to 646 s each on 16 vCPUs (AMD EPYC).", "r²SCAN optical spectrum in VASP, 4 runs (97 to 100 atoms): 575 to 1,746 s each on 16 vCPUs (AMD EPYC, Intel Xeon)."]}